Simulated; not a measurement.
{"formula": "DyAlO3", "space_group": "Pnma", "property": "band gap", "method": {"name": "HSE06, without phonons or spin–orbit coupling", "program": "our DFT code"}, "notes": ["Real 4f levels can lie within the gap, and absorb light below it.", "Coordinates of k are in the reciprocal axes of the conventional cell.", "The remaining notes are on the crystal's structure and ground state.", "Dy is calculated as trivalent, with its 4f electrons held in the core, so their moment and levels are left out. Its PAW file is pslibrary's, regenerated with an added f projector that was set by agreement with VASP."], "caution": "The crystal's structure or ground state is in some doubt; see the notes after the results.", "values": {"band_gap_eV": 7.46, "gap_type": "direct", "valence_top_at": "Γ", "conduction_bottom_at": "Γ", "least_direct_gap_eV": 7.46}, "structure": {"cell": {"a": 5.319, "b": 7.371, "c": 5.171}, "sites": [["Dy", "4c", 0.0531, 0.25, 0.4874], ["Al", "4a", 0, 0, 0], ["O", "4c", 0.4786, 0.25, 0.5844], ["O", "8d", 0.207, 0.5446, 0.7069]], "relaxed_in": "r²SCAN", "starting_structure": "a calculated one from the Materials Project"}, "ground_state": {"method": "r²SCAN", "program": "our DFT code", "energy_above_hull_meV_per_atom": 0, "band_gap_eV": 6.39, "magnetic_order_without_4f_moments": "none"}, "notes_on_the_results": {"notes": ["The conduction bands are as low at a point near k = (0, 0, 0.13), to within 0.01 eV.", "The remaining notes are on the crystal's structure and ground state.", "Learned potentials relaxed some other structures of this formula and put them higher, and DFT didn't calculate them, so one may still be lower."], "on_the_method": {"known_error": "In our tests on 19 crystals other than halides to which it gave over 6 eV, HSE06 missed the measured gap, mostly an edge of absorption, by 0.65 eV on average, and was usually too narrow."}}, "run_times": {"this_property": ["Our DFT code, HSE06 single point with band energies (20 atoms, 24 k-points, bands at 6 k-points): 77 s on 16 vCPUs (AMD EPYC)."]}}